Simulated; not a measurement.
{"formula": "CuAlS2", "space_group": "I-42d", "property": "Raman spectrum", "method": {"name": "harmonic modes at Γ, from force constants, Born charges and Raman tensors by perturbation theory in r²SCAN, with Placzek's formula for a powder's areas at 532 nm and 300 K, off resonance", "program": "The DFT code, with our own scripts for the modes, their symmetries and their areas", "known_error": "In our tests on 40 insulators, half of 110 measured Raman lines were met within 1.4%, and nine in ten within 7%; the line of largest area was the one that is measured strongest in 8 of 10 crystals (whose spectra we took from memory), and no efficiency was set against a measured one."}, "notes": ["Strongest means of largest area. Widths aren't calculated, and a narrow line may stand taller.", "Stability away from Γ wasn't calculated.", "The remaining notes are on the crystal's structure and ground state.", "r²SCAN puts Cu's and Ag's filled d levels too high, so such a compound's gap is typically 0.6 to 1.1 eV too narrow, and can close."], "caution": "Some of these results are doubtful; see the notes after them.", "values": {"lines_allowed_by_symmetry": 13, "strongest_line_cm-1": 319, "strongest_line_percent_of_area": 48, "strongest_line_efficiency_1e-9_per_cm_per_sr": 820, "total_efficiency_1e-9_per_cm_per_sr": 1700, "lines": [{"frequency_cm-1": 82, "symmetry": "E", "area_percent_of_strongest": 3, "kinetic_energy_and_motion": "Cu 81%, S 16%"}, {"frequency_cm-1": 144, "symmetry": "E", "area_percent_of_strongest": 5, "kinetic_energy_and_motion": "Cu 48%, S 27%, Al 25%"}, {"frequency_cm-1": 215, "symmetry": "E", "area_percent_of_strongest": 22, "kinetic_energy_and_motion": "S 48%, Al 36%, Cu 16%"}, {"frequency_cm-1": 263, "symmetry": "B1", "area_percent_of_strongest": 2, "kinetic_energy_and_motion": "S 59%, Al 31%; stretches Cu–S"}, {"frequency_cm-1": 268, "symmetry": "E", "area_percent_of_strongest": 43, "kinetic_energy_and_motion": "S 83%; stretches Cu–S"}, {"frequency_cm-1": 271, "symmetry": "B2", "area_percent_of_strongest": 26, "kinetic_energy_and_motion": "S 79%; stretches Cu–S"}, {"frequency_cm-1": 319, "symmetry": "A1", "area_percent_of_strongest": 100, "kinetic_energy_and_motion": "S 100%"}, {"frequency_cm-1": 430, "symmetry": "E", "area_percent_of_strongest": "<1", "kinetic_energy_and_motion": "Al 63%, S 37%; stretches Al–S"}, {"frequency_cm-1": 438, "symmetry": "E", "area_percent_of_strongest": "<1", "kinetic_energy_and_motion": "Al 53%, S 47%; stretches Al–S"}, {"frequency_cm-1": 442, "symmetry": "B2", "area_percent_of_strongest": "<1", "kinetic_energy_and_motion": "S 54%, Al 46%; stretches Al–S"}], "other_lines_cm-1": [107, 118, 440], "optical_modes_by_where_symmetry_allows_them": {"Raman": "A1 + 3B1", "Raman and infrared": "3B2 + 6E", "neither Raman nor infrared": "2A2"}, "mean_electronic_permittivity": 6.0}, "structure": {"cell": {"a": 5.294, "c": 10.478}, "sites": [["Cu", "4a", 0, 0, 0], ["Al", "4b", 0, 0, 0.5], ["S", "8d", 0.2568, 0.25, 0.125]], "relaxed_in": "r²SCAN", "starting_structure": "a measured one from the Crystallography Open Database"}, "measured": ["The measured highest Raman-active phonon that isn't an LO mode is 446 cm⁻¹, at room temperature, by Raman scattering, on a single crystal (Bairamov et al., Journal of Applied Physics, 1996).", "A measured frequency includes anharmonicity, which a harmonic one leaves out, and a mode that the measurement doesn't see can lie higher."], "ground_state": {"method": "r²SCAN", "program": "dft", "energy_above_hull_meV_per_atom": 0, "magnetic_order": "none"}, "notes_on_the_results": {"notes": ["Of the 13 lines, 10 are described in full. What is described has about 97% of the area, and takes in every line that has 3% of the strongest one's area or more.", "With a least direct gap of only 2.28 eV in r²SCAN, the Raman strengths are rough, and in our test a gap of 1.2 eV gave ZnO the wrong strongest line. They grow fast as a gap narrows, so any error in the gap shows in them, and a laser of 2.33 eV that is near the real gap, or above it, gives other strengths, by resonance.", "Polar modes are given at their transverse frequencies, with only the Raman area that is scattered near those. Their longitudinal and oblique waves scatter at other frequencies, up to 492 cm⁻¹, and are left out of the lines, the total and the shares."]}, "run_times": {"this_property": ["r²SCAN DFPT Γ-point phonons, permittivity and Born charges with their ground state (8 atoms, 5×5×5 k-mesh, 6×6×6 k-mesh for the field's response in a reduced basis): 66 s on 16 vCPUs (AMD EPYC).", "r²SCAN DFPT Raman tensors and χ⁽²⁾ with their ground state (8 atoms, 5×5×5 k-mesh, 6×6×6 k-mesh for the field's response in a reduced basis): 5.5 min on 16 vCPUs (Intel Xeon).", "Together these used 1.8 vCPU-hours."]}}